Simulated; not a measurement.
{"formula": "Cu5Au2Si", "space_group": "I4/mmm", "property": "electric field gradients and quadrupole couplings", "method": {"name": "r²SCAN", "program": "dft", "known_error": "These runs use's own PAW data, which differ from the ground state's."}, "notes": ["The gradients are for atoms at rest. Vzz is the tensor's principal value of largest size. A coupling is the size of eQVzz/h, for the isotope's tabulated quadrupole moment Q (Stone, IAEA, INDC(NDS)-0833, 2021). A site's number counts its element's sites in the structure's order.", "Spin–orbit coupling is left out, which can move the gradients at and beside Au. In our tests it moved some heavy elements' by next to nothing, and Bi's in Bi₂Se₃ by over half."], "caution": "Some of these results are doubtful; see the notes after them.", "structure": {"cell": {"a": 4.092, "c": 12.528}, "sites": [["Cu", "2a", 0, 0, 0], ["Cu", "8g", 0, 0.5, 0.1084], ["Au", "4e", 0, 0, 0.2481], ["Si", "2b", 0, 0, 0.5]], "relaxed_in": "r²SCAN", "starting_structure": "a calculated one from the Alexandria database"}, "values": {"sites": {"Cu1": {"Vzz_1e21_V_per_m2": -0.47, "asymmetry": 0.0, "isotope": "63Cu", "quadrupole_coupling_size_MHz": 2.51, "highest_NQR_line_MHz": 1.25}, "Cu2": {"Vzz_1e21_V_per_m2": 2.03, "asymmetry": 0.37, "isotope": "63Cu", "quadrupole_coupling_size_MHz": 10.8, "highest_NQR_line_MHz": 5.53}, "Au": {"Vzz_1e21_V_per_m2": 3.05, "asymmetry": 0.0, "Vzz_axis": "along c", "isotope": "197Au", "quadrupole_coupling_size_MHz": 40.3, "highest_NQR_line_MHz": 20.1}, "Si": {"Vzz_1e21_V_per_m2": 1.05, "asymmetry": 0.0}}}, "ground_state": {"method": "r²SCAN", "program": "dft", "energy_above_hull_meV_per_atom": 36, "magnetic_order": "none"}, "notes_on_the_results": {"notes": ["At Au, a coarser mesh of k-points changes the gradient by 8%.", "By Löwdin's projections in the DFT code, Au's d orbitals hold 9.75 electrons, and dxy + dx²−y² − (dxz + dyz)/2 − dz² is +0.01, with z along the axis of Vzz. These counts move charge from anions to cations, so they compare only between sites with like neighbours, and to about 0.03 electron. A positive imbalance makes Vzz more positive, but uneven p orbitals, which aren't counted, often outweigh it.", "The gradient at Au is less sure than the known error says. Those of linear gold(I) were 11 to 38% too small, and those of square-planar gold(III) up to 1.9 mm/s off, most of all where the measured one is near zero.", "At Cu1, Cu2 and Si, a coarser mesh of k-points may change the gradient by up to a quarter, or by 0.04 × 10²¹ V/m² where it is small."]}, "run_times": {"this_property": ["r²SCAN single point with electric field gradients (8 atoms, 4,000 k-points): 84 s on 4 vCPUs (Intel Xeon).", "r²SCAN single point with electric field gradients on a coarser k-mesh as a check (8 atoms, 1,944 k-points): 36 s on 4 vCPUs (Intel Xeon).", "r²SCAN single point (8 atoms, 864 k-points): 19 s on 4 vCPUs (AMD EPYC).", "Together these used 9.3 vCPU-minutes."]}}